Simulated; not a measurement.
{"formula": "MgMn4S6", "space_group": "P-1", "property": "magnetic ground state among collinear orders", "method": {"name": "r²SCAN", "program": "dft", "known_error": "On metals of V to Ni other than oxides and halides in our tests, it told rightly whether a magnet has a net moment or is an antiferromagnet in 82 of 96, made strong magnets' net moments 14% too large on average, and gave moments to 13 of 22 that have no magnetic order. Its competing phases and elements may have used any of our builds. Put on one zero, their energies agreed within 0.13 meV per atom in nine of ten, but about one magnetic run in fifty ended in another state."}, "notes": ["The moments are spins alone, and a site's is that within a sphere whose radius is about 0.4 of its atom's shortest bond.", "A label such as Mn1 counts that element's sites, in the structure's order.", "Plain r²SCAN's moments in the antiferromagnetic metals that we tested were about right where the measured ones are large, but 1 to 2 μB too high where those are about 2 μB or less. Plain r²SCAN also gives moments, small or large, to many metals that have no magnetic order.", "r²SCAN's large moments on Mn made several metals' volumes over 5% too large in our tests."], "caution": "Some of these results are doubtful; see the notes after them.", "values": {"magnetic_order": "antiferromagnetic", "kind_of_order_is_decided_in_this_method": false, "net_moment_μB_per_formula_unit": 0.0, "site_moments_μB": {"Mn1": [4.14, -4.14], "Mn2": [3.81, -3.81], "S1": [0.03, -0.03]}, "list_of_orders": [{"order": "spins opposed in all of the Mn–Mn pairs at 3.12 Å, all at 3.59 Å, all at 3.61 Å, none at 4.53 Å and none at 4.79 Å", "energy_meV_per_magnetic_atom": -12.8}, {"order": "spins opposed in all of the Mn–Mn pairs at 3.12 Å, all at 3.59 Å, none at 3.61 Å, all at 4.53 Å and none at 4.79 Å", "energy_meV_per_magnetic_atom": -8.7}, {"order": "spins opposed in half of the Mn–Mn pairs at 3.12 Å, all at 3.59 Å, none at 3.61 Å, half at 4.53 Å and half at 4.79 Å", "energy_meV_per_magnetic_atom": -6.9}, {"order": "the ground state's order (spins opposed in all of the Mn–Mn pairs at 3.12 Å, 2/3 at 3.59 Å, 2/3 at 3.61 Å, 1/3 at 4.53 Å and 1/3 at 4.79 Å)", "energy_meV_per_magnetic_atom": -5.2}, {"order": "parallel spins", "energy_meV_per_magnetic_atom": 0}]}, "structure": {"cell": {"a": 6.11, "b": 6.129, "c": 6.807, "alpha": 63.76, "beta": 89.63, "gamma": 62.84}, "sites": [["Mg", "1a", 0, 0, 0], ["Mn", "2i", 0.1666, 0.6669, 0.5077], ["Mn", "2i", 0.351, 0.3063, 0.0277], ["S", "2i", 0.0911, 0.1604, 0.2558], ["S", "2i", 0.2476, 0.187, 0.7563], ["S", "2i", 0.4227, 0.5129, 0.2296]], "relaxed_in": "r²SCAN", "starting_structure": "a calculated one from the Materials Project"}, "ground_state": {"method": "r²SCAN", "program": "dft", "energy_above_hull_meV_per_atom": 71}, "notes_on_the_results": {"notes": ["By their coarse meshes of k-points, the list's energies can be several meV off.", "The crystal's relaxation began in space group R-3 with 11 atoms in the primitive cell, and didn't keep that symmetry.", "The magnetic order is undecided, since the states that were compared may fill their orbitals differently. The values are for the one that ends lowest. Spins are opposed in all of the Mn1–Mn2 pairs at 3.09 Å and in all of the Mn2–Mn2 pairs at 3.50 Å. The spins form (010) layers 1.7 to 3.0 Å apart, two up and two down.", "This is the lowest state found from 18 collinear starts. The list's distances and energies, per Mn, are from rougher runs with fewer k-points, on the structure relaxed from parallel spins. With the two compared states relaxed and with the full k-points, this state lies 28 meV per Mn below parallel spins. The order that is lowest in the list ends 10.1 meV per Mn above this one. The list leaves out further states, from +6.2 up.", "This order ends lower than in the list, after a relaxation that strains the crystal by up to 4.4% and shifts atoms by up to 0.12 Å.", "This order drops a symmetry axis through the Mn ions, whose partly filled d level can then take a filling of its orbitals that parallel spins may have missed. So its difference from parallel spins may not be a coupling of the spins, and the order is in doubt.", "The ground state's bands, in r²SCAN, touch or overlap only slightly, and that functional can close a real gap."]}}